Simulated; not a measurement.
{"film": "amorphous InGaZnO₄ of low density (4.75 g/cm³)", "defect": "one added H", "series": "Added H atoms in amorphous InGaZnO₄ of low density (4.75 g/cm³), from site to site", "method": "Plane-wave PAW DFT in our DFT code, at the one k-point (¼, ¼, ¼) and at the film's own fixed lattice. r²SCAN found the structures, with the middle of a smooth cutoff at 330 eV in the searches and then at 540 eV. HSE06, DD-PBE0 and HISS are single points at those structures, at 510 eV. DD-PBE0 has 1/ε∞ = 0.337 of exact exchange, by the film's calculated ε∞, and HISS is a double range-separated hybrid. An even number of electrons was relaxed without spin, and then tested for a lower magnetic state in r²SCAN, but in the hybrids only at saddles with a narrow gap. \"HSE06, relaxed\" is no single point, but has each structure converged again in HSE06. At each charge DFT relaxed starting structures about the site, and for a full shell that stayed there a learned potential proposed more. The lowest form at the site was taken, which needn't be the lowest in the cell. Where hops were searched, it then settled, step by step, into any lower minimum that it reaches with its electrons kept, either over less than 0.2 eV or, if that minimum is no hop away, by a way no higher than its lowest hop. Values are for the settled form unless they say otherwise. H was searched throughout one sphere, of radius 3.5 Å about an O, so its forms lie at different places. At +1 it's a hydroxyl. At −1 it was searched as H⁻ on metal, and separately as a hydroxyl beside two electrons that metals trap within 4.2 Å of the H, and a level takes the lower of those in each method unless it says otherwise. That second search mostly began by drawing two metals together as the O between them made way. It had no learned potential, hops or settling, so how fast its form arises is unknown, and charge 0 wasn't started from it. A hop moves an O or H by over 1.5 Å to another site, or changes what an H is bonded to. It keeps any trapped electrons at every minimum and saddle on its way, and in r²SCAN has a barrier back of at least 0.15 eV. Its barrier is r²SCAN's highest saddle over the start, with no zero-point energy or correction for images. Where it has several, those within 0.1 eV of that one were tested too, and some lower ones, as where its prefactor is large. Its rate adds the waiting time over any of them that lengthens the wait by a quarter or more in some method. An untested one may still be the slowest. A rate is along that one way, and counts no time in any minimum but the start. A hop's end may fall further. A single hop may be undone, so these aren't the activation energies of diffusion. Climbing-image nudged elastic bands (NEBs) ran towards the likeliest neighbouring minima. A saddle was sought at each hump, and any that converged was relaxed down both sides, until saddles, or NEBs with no hump, joined the two ends, or a few rounds had run. The lowest hops found are given, with each sort of end in turn. Rates are from harmonic transition-state theory with quantum modes and no thermal expansion, times Skodje and Truhlar's tunnelling factor for a parabolic barrier. A prefactor is one saddle's rate divided by exp(−barrier/kT), so it includes the zero-point energy, which the barrier leaves out. Every method's rate has r²SCAN's prefactor, in which any other mode within 15 cm⁻¹ of zero counts as 15. The modes are the whole cell's, at the lower cutoff. Structures and charges are r²SCAN's. In, Ga and Zn count as bonded to O within 2.65, 2.35 and 2.5 Å, and to H within 2.45, 2.2 and 2.25. A bond to O is broken or made if it passes that by 0.15 Å on both sides. Coordinates are in Å from the O, the vacant site, the H or the middle of two H.", "film's_making": "The film is modelled by 8 cubic, periodic and stoichiometric cells of 168 atoms, with no surface and no hydrogen of their own. A learned potential cooled each from a melt, at 10 K/ps from 1,900 to 700 K, in a swollen box that it then released, which left it less dense, with wider voids. r²SCAN relaxed the cells to zero pressure, though a cube keeps a shear stress of about 1 GPa, and aged them: it put a vacancy (neutral, and +2) or a proton at each O, or a hydride beside each metal atom, relaxed, undid that and relaxed again, and kept any form that was over 0.04 eV lower with no O–O or metal–metal bond. A wider search can still find lower ones. A sputtered or ALD film isn't made so, and its structure may differ.", "known_errors": "At 34 sites r²SCAN's search was repeated with twice the effort and another seed. Of their 50 lowest barriers, 37 stayed within 0.05 eV. The rest moved by a median of 24%, and three several-fold, mostly as the defect began in another form. At the full cutoff and with opposite finite differences, 12 hops' r²SCAN prefactors moved by 0.08 of a decade (root mean square; 20%), but the harmonic approximation itself wasn't tested. Converged again in cells eight times as large, in r²SCAN at the lower cutoff, 61 barriers moved by 0.10 eV (root mean square; 12% of their mean), and most where the defect rearranges the film widely. Nine more had saddles whose filled level lay over r²SCAN's conduction edge or within 0.3 eV of it, and at least four of those ionised. Even with their electrons kept at the defect, the nine fell by 25% on average (17% in HSE06 at those structures), and two by over 75%. At the same structures, 31 r²SCAN barriers differed in VASP by 0.05 eV (root mean square; 6%). Against the RPA at the same structures, 36 barriers of defects with H were on average 12% lower in r²SCAN, and 7 to 8% in HSE06 and DD-PBE0, while HISS's scattered by 12%. For 24 of bare vacancies, the root mean square difference was 5% in HSE06 and DD-PBE0, 10% in r²SCAN and 14% in HISS. ", "lab_check": "We found no measurement of single hops in a film, or of H⁻'s, so only H⁺'s long-range diffusion was tested. For H⁺ in crystalline In₂O₃, HSE06's diffusivity at 450 °C was 6 times the measured one, within our bar of 30 times, but its activation energy was 44% (0.21 eV) too high, which misses our bar of 25%. In amorphous InGaZnO₄, HSE06's diffusivity (a geometric mean of eight cells) was off from four measured ones by a factor of 12 (from the logarithms' root mean square), within the bar of 30, being about 12 times too low at 100 °C and 19 times too high at 400. Its activation energy was 54% (0.44 eV) over the slope through those four, which misses the bar of 25%, and the other methods' were 46 to 68% over. The search was widened after the first comparison, in which HSE06 had a factor of 14 and 61%. The four are from one study, by way of a later paper's figure, of films rich in H whose ratio we took to be 1:1:1, and don't lie on one line: deuterium's slope up to 200 °C is 0.89 eV, and H's from 300 °C is 1.29. In crystalline ZnO, where we set no bar as measured slopes disagree, HSE06's diffusivity at 300 °C was about 85 times two measured ones, which traps may lower. Models of films' anneals and transistors' drift that were built on like calculations have missed their tests against measurements.", "cell": {"atoms": "In24 Ga24 Zn24 O96", "side_Å": 13.71, "film's_density_g/cm³": 4.75}, "site": "cell 4, site 78, an O that was chosen at random, apart from its cell's others", "charges": [{"charge": "+1", "start": {"hydrogen_is": "a hydroxyl", "hydrogen": [{"nearest_O_Å": 0.966, "next_O_Å": 2.61, "between_those_O_Å": 2.77, "nearest_O's_metals": "Ga at 1.97 Å (4 O), In at 2.24 Å (5 O), Zn at 2.31 Å (5 O)", "Bader_charge_e": 0.57}]}, "search": "16 relaxations at neighbouring places, 19 NEBs and 20 saddles", "hops": [{"hop": "the proton moves to another O", "saddles_on_the_way": 1, "H_moves_Å": [1.9], "film's_change": {"furthest_move": "In by 0.28 Å"}, "saddle": {"its_unstable_mode_moves_most": "H", "hydrogen": [{"nearest_O_Å": 1.153, "next_O_Å": 1.29, "between_those_O_Å": 2.37, "nearest_O's_metals": "Ga at 1.88 Å (4 O), Zn at 1.94 Å (4 O), In at 2.38 Å (5 O)", "Bader_charge_e": 0.61}], "atoms_within_3.5_Å_of_the_moving_H_xyz": "H 0.00 0.00 0.00; O -1.02 -0.45 -0.31; O 0.81 0.49 0.88; In -0.88 -0.02 2.02; Ga 2.36 -0.51 0.60; Zn -2.02 0.83 -1.38; Ga -1.24 -2.08 -1.21; O 2.60 -0.71 -1.19; O 0.31 -3.00 -1.17; O -2.27 2.32 -0.18; Zn 1.50 -1.97 -2.27; O 2.17 -2.04 1.57; O -2.32 -1.50 2.05", "imaginary_wavenumber_cm⁻¹": 685}, "end": {"hydrogen_is": "a hydroxyl", "hydrogen": [{"nearest_O_Å": 0.976, "next_O_Å": 2.27, "between_those_O_Å": 2.8, "nearest_O's_metals": "Ga at 1.96 Å (4 O), Zn at 2.03 Å (4 O), In at 2.39 Å (5 O)", "Bader_charge_e": 0.6}]}, "end_over_the_start_eV": {"r²SCAN": 0.14, "HSE06": 0.15, "DD-PBE0": 0.18, "HISS": 0.22, "HSE06, relaxed": 0.15}, "barrier_eV": {"r²SCAN": 0.35, "HSE06": 0.35, "DD-PBE0": 0.38, "HISS": 0.4, "HSE06, relaxed": 0.34}, "barrier's_range_across_methods": {"eV": 0.06, "percent_of_their_mean": 17}, "repeats": [{"method": "r²SCAN in VASP 6.6.1, with its usual PAW potentials (In_d, Ga_d, Zn, O and H), at 600 eV and at the same k-point and structures. Where a filled level lies within 0.5 eV of the conduction edge, the lower of a singlet and a triplet is taken. A charged cell's PBEsol start warns of BRMIX, as it begins from neutral atoms.", "barrier_eV": 0.33}], "zero-point_change_eV": -0.09, "rates": {"100 °C": {"prefactor_THz": 52.0, "log10_of_the_rate_per_second": {"r²SCAN": 9.0, "HSE06": 9.0, "DD-PBE0": 8.6, "HISS": 8.3, "HSE06, relaxed": 9.1}, "range_in_decades": 0.8, "H's_rate_over_D's": 3.7}, "250 °C": {"prefactor_THz": 19.0, "log10_of_the_rate_per_second": {"r²SCAN": 9.9, "HSE06": 9.9, "DD-PBE0": 9.6, "HISS": 9.4, "HSE06, relaxed": 10.0}, "range_in_decades": 0.6, "H's_rate_over_D's": 2.7}, "400 °C": {"prefactor_THz": 11.0, "log10_of_the_rate_per_second": {"r²SCAN": 10.4, "HSE06": 10.4, "DD-PBE0": 10.2, "HISS": 10.0, "HSE06, relaxed": 10.5}, "range_in_decades": 0.5, "H's_rate_over_D's": 2.2}}}, {"hop": "the proton moves to another O", "saddles_on_the_way": 2, "H_moves_Å": [4.19], "film's_change": {"furthest_move": "O by 0.28 Å"}, "saddle": {"its_unstable_mode_moves_most": "H", "hydrogen": [{"nearest_O_Å": 1.194, "next_O_Å": 1.26, "between_those_O_Å": 2.45, "nearest_O's_metals": "Ga at 1.94 Å (4 O), In at 2.17 Å (5 O), Zn at 2.17 Å (4 O)", "Bader_charge_e": 0.61}], "atoms_within_3.5_Å_of_the_moving_H_xyz": "H 0.00 0.00 0.00; O 0.34 0.71 -0.90; O -0.43 -0.86 0.81; Ga 0.66 -2.17 0.16; In -1.79 0.86 -1.32; Ga 1.68 -0.07 -2.06; O 1.71 -1.72 -1.28; Zn 1.89 2.00 -0.10; O -2.84 -0.83 -0.74; O -2.08 2.35 0.05; In -2.50 -1.58 1.20; O 0.65 3.27 0.54; O 2.95 1.16 -1.47", "imaginary_wavenumber_cm⁻¹": 804}, "end": {"hydrogen_is": "a hydroxyl", "hydrogen": [{"nearest_O_Å": 0.969, "next_O_Å": 2.54, "between_those_O_Å": 3.29, "nearest_O's_metals": "Ga at 1.90 Å (4 O), In at 2.43 Å (5 O), In at 2.48 Å (5 O)", "Bader_charge_e": 0.59}]}, "end_over_the_start_eV": {"r²SCAN": 0.19, "HSE06": 0.2, "DD-PBE0": 0.22, "HISS": 0.22, "HSE06, relaxed": 0.2}, "barrier_eV": {"r²SCAN": 0.54, "HSE06": 0.59, "DD-PBE0": 0.65, "HISS": 0.7, "HSE06, relaxed": 0.58}, "barrier's_range_across_methods": {"eV": 0.15, "percent_of_their_mean": 25}, "zero-point_change_eV": -0.13, "rates": {"100 °C": {"prefactor_THz": 730.0, "log10_of_the_rate_per_second": {"r²SCAN": 7.5, "HSE06": 6.9, "DD-PBE0": 6.1, "HISS": 5.4, "HSE06, relaxed": 7.0}, "range_in_decades": 2.1, "H's_rate_over_D's": 4.4}, "250 °C": {"prefactor_THz": 210.0, "log10_of_the_rate_per_second": {"r²SCAN": 9.1, "HSE06": 8.6, "DD-PBE0": 8.0, "HISS": 7.6, "HSE06, relaxed": 8.7}, "range_in_decades": 1.5, "H's_rate_over_D's": 2.9}, "400 °C": {"prefactor_THz": 110.0, "log10_of_the_rate_per_second": {"r²SCAN": 10.0, "HSE06": 9.6, "DD-PBE0": 9.1, "HISS": 8.8, "HSE06, relaxed": 9.7}, "range_in_decades": 1.2, "H's_rate_over_D's": 2.4}}}, {"hop": "the proton moves to another O", "saddles_on_the_way": 1, "H_moves_Å": [4.18], "film's_change": {"furthest_move": "O by 0.32 Å"}, "saddle": {"its_unstable_mode_moves_most": "H", "hydrogen": [{"nearest_O_Å": 1.177, "next_O_Å": 1.24, "between_those_O_Å": 2.41, "nearest_O's_metals": "Ga at 1.87 Å (5 O), Ga at 1.87 Å (4 O), Zn at 2.35 Å (4 O)", "Bader_charge_e": 0.63}], "atoms_within_3.5_Å_of_the_moving_H_xyz": "H 0.00 0.00 0.00; O 0.03 0.92 0.73; O 0.04 -1.08 -0.62; Zn 1.92 -0.42 0.36; Ga -1.68 1.62 0.42; O -2.64 -0.04 0.50; In -2.00 -1.81 -0.43; O 1.78 1.53 -1.67; Ga 1.13 2.17 1.58; Ga 1.15 -2.18 -1.69; O -1.37 2.43 -1.20; O 2.51 0.65 1.73; O 2.69 -1.19 -1.17", "imaginary_wavenumber_cm⁻¹": 669}, "end": {"hydrogen_is": "a hydroxyl", "hydrogen": [{"nearest_O_Å": 1.073, "next_O_Å": 1.4, "between_those_O_Å": 2.45, "nearest_O's_metals": "Ga at 1.90 Å (4 O), Ga at 1.93 Å (5 O), Zn at 2.11 Å (5 O)", "Bader_charge_e": 0.64}]}, "end_over_the_start_eV": {"r²SCAN": -0.18, "HSE06": -0.16, "DD-PBE0": -0.09, "HISS": -0.04, "HSE06, relaxed": -0.16}, "barrier_eV": {"r²SCAN": 0.76, "HSE06": 0.81, "DD-PBE0": 0.88, "HISS": 0.96, "HSE06, relaxed": 0.8}, "barrier's_range_across_methods": {"eV": 0.2, "percent_of_their_mean": 23}, "zero-point_change_eV": -0.15, "rates": {"100 °C": {"prefactor_THz": 350.0, "log10_of_the_rate_per_second": {"r²SCAN": 4.3, "HSE06": 3.7, "DD-PBE0": 2.6, "HISS": 1.6, "HSE06, relaxed": 3.7}, "range_in_decades": 2.7, "H's_rate_over_D's": 3.9}, "250 °C": {"prefactor_THz": 110.0, "log10_of_the_rate_per_second": {"r²SCAN": 6.7, "HSE06": 6.3, "DD-PBE0": 5.5, "HISS": 4.8, "HSE06, relaxed": 6.3}, "range_in_decades": 1.9, "H's_rate_over_D's": 2.8}, "400 °C": {"prefactor_THz": 55.0, "log10_of_the_rate_per_second": {"r²SCAN": 8.1, "HSE06": 7.7, "DD-PBE0": 7.1, "HISS": 6.6, "HSE06, relaxed": 7.7}, "range_in_decades": 1.5, "H's_rate_over_D's": 2.3}}}]}, {"charge": "−1", "start": {"hydrogen_is": "H on metal", "hydrogen": [{"nearest_O_Å": 2.781, "its_metals": "Ga at 1.60 Å (3 O), Zn at 2.05 Å (4 O)", "Bader_charge_e": -0.43}]}, "search": "22 relaxations at neighbouring places, 18 NEBs and 20 saddles", "ionising": "It can give electrons to the conduction band, as it becomes a hydroxyl. In r²SCAN the lowest such way found has its top 1.64 eV over the start. That is only an upper bound, and has no rate, since the band lies well over its true edge at this k-point.", "hops": [{"hop": "H moves among the metals", "saddles_on_the_way": 3, "at_the_highest": "a rearrangement on the way", "H_moves_Å": [1.53], "film's_change": {"furthest_move": "In by 1.24 Å", "move_over_0.5_Å": "1 In, 2 Zn, 2 Ga and 9 O", "bonds_broken": "2 In–O, 1 Ga–O and 3 Zn–O", "bonds_made": "2 Ga–O and 4 Zn–O"}, "saddle": {"its_unstable_mode_moves_most": "In", "hydrogen": [{"nearest_O_Å": 2.941, "its_metals": "Zn at 1.59 Å (4 O)", "Bader_charge_e": -0.44}], "moving_O's_metals": "Ga at 1.82 Å (4 O), Ga at 1.89 Å (5 O)", "atoms_within_3.5_Å_of_the_moving_O_xyz": "O 0.00 0.00 0.00; Ga -0.02 -1.82 0.03; Ga -1.16 0.67 1.34; O -2.71 -0.33 0.41; In -0.52 -0.54 -2.67; O 1.52 -2.19 0.93; Ga 2.68 -0.79 0.55; O 0.18 1.53 2.43; O -0.13 -2.30 -1.75; Zn -1.15 2.49 -1.11; O -1.70 2.35 0.73; O 2.88 -0.52 -1.26; O -1.59 -0.53 2.77; O -1.16 1.45 -2.76; O -1.32 -3.01 0.63", "imaginary_wavenumber_cm⁻¹": 44}, "end": {"hydrogen_is": "H on metal", "hydrogen": [{"nearest_O_Å": 2.851, "its_metals": "In at 1.73 Å (4 O)", "Bader_charge_e": -0.35}]}, "end_over_the_start_eV": {"r²SCAN": 0.24, "HSE06": 0.1, "DD-PBE0": 0.03, "HISS": -0.01, "HSE06, relaxed": 0.1}, "barrier_eV": {"r²SCAN": 0.67, "HSE06": 0.6, "DD-PBE0": 0.53, "HISS": 0.48, "HSE06, relaxed": 0.6}, "barrier's_range_across_methods": {"eV": 0.19, "percent_of_their_mean": 33}, "repeats": [{"method": "r²SCAN in VASP 6.6.1, with its usual PAW potentials (In_d, Ga_d, Zn, O and H), at 600 eV and at the same k-point and structures. Where a filled level lies within 0.5 eV of the conduction edge, the lower of a singlet and a triplet is taken. A charged cell's PBEsol start warns of BRMIX, as it begins from neutral atoms.", "barrier_eV": 0.76}], "zero-point_change_eV": 0.0, "other_saddles_that_slow_it": [{"over_r²SCAN's_highest_eV": {"r²SCAN": -0.01, "HSE06": 0.01, "DD-PBE0": 0.07, "HISS": 0.11}, "imaginary_wavenumber_cm⁻¹": 25, "zero-point_change_eV": -0.01, "prefactor_THz": {"100 °C": 8.0, "250 °C": 7.6, "400 °C": 7.3}}], "rates": {"100 °C": {"prefactor_THz": 71.0, "log10_of_the_rate_per_second": {"r²SCAN": 3.9, "HSE06": 4.6, "DD-PBE0": 4.9, "HISS": 4.8, "HSE06, relaxed": 4.6}, "range_in_decades": 1.0, "H's_rate_over_D's": 1.2}, "250 °C": {"prefactor_THz": 79.0, "log10_of_the_rate_per_second": {"r²SCAN": 6.4, "HSE06": 6.9, "DD-PBE0": 7.1, "HISS": 7.1, "HSE06, relaxed": 7.0}, "range_in_decades": 0.7, "H's_rate_over_D's": 1.1}, "400 °C": {"prefactor_THz": 82.0, "log10_of_the_rate_per_second": {"r²SCAN": 7.8, "HSE06": 8.2, "DD-PBE0": 8.4, "HISS": 8.4, "HSE06, relaxed": 8.3}, "range_in_decades": 0.6, "H's_rate_over_D's": 1.1}}, "notes": ["Its rates, and H's over D's (in r²SCAN), count the other saddle given too, while the barrier and the prefactor beside them are those of r²SCAN's highest alone. A height over it is from single points at both saddles, as the search left them, with spin tested only at a narrow gap. Relaxed HSE06 takes HSE06's."]}, {"hop": "H moves among the metals", "saddles_on_the_way": 2, "H_moves_Å": [3.11], "film's_change": {"furthest_move": "In by 1.79 Å", "move_over_0.5_Å": "2 In, 2 Ga, 2 O and 1 Zn", "bonds_broken": "4 In–O and 1 Ga–O", "bonds_made": "2 Ga–O and 1 Zn–O"}, "saddle": {"its_unstable_mode_moves_most": "In", "hydrogen": [{"nearest_O_Å": 2.499, "its_metals": "Ga at 1.81 Å (4 O), In at 1.99 Å (3 O)", "Bader_charge_e": -0.48}], "moving_O's_metals": "Ga at 1.83 Å (4 O), In at 2.06 Å (6 O)", "atoms_within_3.5_Å_of_the_moving_O_xyz": "O 0.00 0.00 0.00; Ga 0.76 0.10 -1.67; In -0.58 -1.73 0.94; In -1.16 2.05 1.30; O -2.65 -0.89 0.57; O 2.50 -0.46 -1.44; O 0.39 1.77 -2.40; O 0.60 2.16 2.28; O -2.07 2.57 -0.38; O 0.24 -0.88 -3.27", "imaginary_wavenumber_cm⁻¹": 38}, "end": {"hydrogen_is": "H on metal", "hydrogen": [{"nearest_O_Å": 2.665, "its_metals": "In at 1.73 Å (4 O)", "Bader_charge_e": -0.32}]}, "end_over_the_start_eV": {"r²SCAN": 0.91, "HSE06": 0.7, "DD-PBE0": 0.62, "HISS": 0.61}, "barrier_eV": {"r²SCAN": 1.23, "HSE06": 1.22, "DD-PBE0": 1.12, "HISS": 1.12, "HSE06, relaxed": 1.23}, "barrier's_range_across_methods": {"eV": 0.11, "percent_of_their_mean": 9}, "zero-point_change_eV": 0.06, "rates": {"100 °C": {"prefactor_THz": 0.62, "log10_of_the_rate_per_second": {"r²SCAN": -4.8, "HSE06": -4.7, "DD-PBE0": -3.4, "HISS": -3.3, "HSE06, relaxed": -4.9}, "range_in_decades": 1.5, "H's_rate_over_D's": 1.1}, "250 °C": {"prefactor_THz": 0.81, "log10_of_the_rate_per_second": {"r²SCAN": 0.1, "HSE06": 0.2, "DD-PBE0": 1.1, "HISS": 1.1, "HSE06, relaxed": 0.0}, "range_in_decades": 1.1, "H's_rate_over_D's": 1.1}, "400 °C": {"prefactor_THz": 0.9, "log10_of_the_rate_per_second": {"r²SCAN": 2.8, "HSE06": 2.8, "DD-PBE0": 3.5, "HISS": 3.6, "HSE06, relaxed": 2.7}, "range_in_decades": 0.8, "H's_rate_over_D's": 1.1}}, "notes": ["At the end, relaxing in HSE06 led to another structure, with a move of 0.8 Å, so that has no value."]}]}], "note_on_the_runs": "A run of rough relaxations has up to four, with the time of all and the steps of the longest.", "run_times": ["rough r²SCAN relaxations of a search, in our DFT code, 10 runs (169 atoms): 147 to 709 s each on 8 vCPUs (AMD EPYC, Intel Xeon).", "rough r²SCAN bands, with their saddles and descents, in our DFT code, 37 runs (169 atoms): 185 to 2,517 s each on 8 vCPUs (AMD EPYC, Intel Xeon).", "r²SCAN saddle search and single point, in our DFT code, 6 runs (169 atoms): 344 to 736 s each on 8 vCPUs (AMD EPYC).", "single points in HSE06, DD-PBE0, HISS, with the search for lower states, in our DFT code, 10 runs (169 atoms): 40 to 116 s each on one H200.", "HSE06 saddle search and single point, in our DFT code, 5 runs (169 atoms): 36 to 53 s each on one H200.", "r²SCAN relaxation and single point, in our DFT code, 5 runs (169 atoms): 256 to 420 s each on 8 vCPUs (AMD EPYC, Intel Xeon).", "HSE06 relaxation and single point, in our DFT code, 5 runs (169 atoms): 23 to 34 s each on one H200.", "the whole cell's rough r²SCAN force constants, by finite differences, in our DFT code, 7 runs (169 atoms): 172 to 213 s each on one H200.", "the whole cell's rough r²SCAN force constants, by finite differences, in our DFT code, 2 runs (169 atoms): 206 to 245 s each on one H100.", "single points in r²SCAN, HSE06, DD-PBE0, HISS, with the search for lower states, in our DFT code, 4 runs (169 atoms): 47 to 122 s each on one H100."]}